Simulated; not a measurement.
{"formula": "VSe", "space_group": "P6_3/mmc", "property": "band gap", "method": {"name": "HSE06, without phonons or spin–orbit coupling", "program": "dft", "known_error": "In our tests on 44 magnetic insulators of 3d metals, HSE06 missed the measured gap, mostly an edge of absorption, by 0.7 eV on average, and was usually too wide."}, "notes": ["Whether the gap is direct is judged in the zone of the magnetic cell, which is 4 times as large as the crystal's primitive cell and folds its bands.", "HSE06 can open a false gap in a magnetic chalcogenide, pnictide or intermetallic compound of V, Cr, Fe, Co or Ni that is really a metal, or make a real gap far too wide: in one of our tests three times the measured one.", "Excitations within a partly filled d shell can absorb light far below this gap.", "The remaining notes are on the crystal's structure and ground state.", "A non-collinear magnetic order, of which none was calculated, may be lower.", "r²SCAN can choose the wrong magnetic order, or give one to a crystal that really has none."], "caution": "The crystal's structure or ground state is in some doubt; see the notes after the results.", "structure": {"cell": {"a": 3.75, "c": 6.048}, "sites": [["V", "2a", 0, 0, 0], ["Se", "2c", "1/3", "2/3", 0.25]], "relaxed_in": "r²SCAN", "starting_structure": "a measured one from the Crystallography Open Database"}, "values": {"band_gap_eV": 2.69, "gap_type": "indirect", "least_direct_gap_eV": 2.97}, "ground_state": {"method": "r²SCAN", "program": "dft", "energy_above_hull_meV_per_atom": 0, "band_gap_eV": 1.32, "magnetic_order": "antiferromagnetic"}, "notes_on_the_results": {"notes": ["The remaining notes are on the crystal's structure and ground state.", "Its volume ends 11% larger than in the measured structure from which it began, which is beyond the usual error.", "In its magnetic order, a distortion strains the crystal by up to 0.9% and shifts atoms by up to 0.08 Å, which is averaged out in the structure that is given."]}, "run_times": {"this_property": ["HSE06 single point with band energies (16 atoms, 36 k-points, bands at 3 k-points, spin-polarised): 3.6 min on 16 vCPUs (AMD EPYC)."]}}